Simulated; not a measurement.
{"formula": "Mg2RhAl6", "space_group": "P-3m1", "property": "Bader charges", "method": {"name": "r²SCAN, with Bader's analysis of the density", "program": "our DFT code", "known_error": "In our tests on over 100 crystals, our DFT code's and VASP's mean charges of an element differed by 0.01 e in the median, and by about 0.3 e at most, in perchlorates, where our DFT code's match a calculation with all the electrons."}, "notes": ["A Bader charge is not an oxidation state: in a salt it's usually smaller, and in an alloy it also counts how the atoms share the space.", "Our own script averages the atoms' charges, and gives any maximum of the density on a bond between two like atoms of a non-metal or metalloid to those atoms.", "Electrons between the atoms, as in an electride, count as an atom's unless the density has a maximum there."], "values": {"mean_charges_e": {"Mg": 1.58, "Rh": -4.25, "Al": 0.18}, "mean_basin_volumes_Å3": {"Mg": 6.7, "Rh": 39.2, "Al": 17.4}}, "structure": {"cell": {"a": 5.379, "c": 6.275}, "sites": [["Mg", "2d", "1/3", "2/3", 0.0807], ["Rh", "1a", 0, 0, 0], ["Al", "6i", 0.1669, 0.8331, 0.6758]], "relaxed_in": "r²SCAN", "starting_structure": "a calculated one from the Alexandria database"}, "ground_state": {"method": "r²SCAN", "program": "our DFT code", "energy_above_hull_meV_per_atom": 80, "magnetic_order": "none"}, "run_times": {"this_property": ["Our DFT code, r²SCAN single point with Bader charges (9 atoms, 648 k-points): 42 s on 4 vCPUs (Intel Xeon)."]}}